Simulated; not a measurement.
{"formula": "CH6N6O5", "space_group": "P-1", "property": "spin–orbit splittings at the band edges", "method": {"name": "r²SCAN with spin–orbit coupling", "program": "dft", "known_error": "In our tests on 11 semiconductors with no atom heavier than tellurium, r²SCAN's split-off energies were typically 5% under the measured ones (in Carrier and Wei, arXiv:cond-mat/0403409), while its gaps are usually too narrow, and its spin splittings have had only one test against measurement (Sakano et al., arXiv:1205.3005)."}, "notes": ["The bands, and so the gap, were made self-consistent with spin–orbit coupling, with no atom moved.", "The crystal has an inversion, which with time reversal keeps every level twofold, so no band's spins are split.", "Coordinates of k are in the reciprocal axes of the conventional cell.", "The remaining notes are on the crystal's structure and ground state.", "In a crystal of molecules, the gap in r²SCAN+rVV10 was typically 35 to 45% narrower than by G₀W₀ in our tests."], "caution": "The crystal's structure or ground state is in some doubt; see the notes after the results.", "values": {"r²SCAN_gap_without_the_coupling_eV": 3.51, "r²SCAN_gap_with_the_coupling_eV": 3.51, "valence_top_at": "near k = (0.12, 0.46, 0.42)", "conduction_bottom_at": "near k = (−0.42, 0.08, 0.21)", "valence_spin_splitting_meV": 0, "valence_spin_splitting_coefficient_α_eV_Å": 0, "conduction_spin_splitting_meV": 0, "conduction_spin_splitting_coefficient_α_eV_Å": 0}, "structure": {"cell": {"a": 7.109, "b": 6.997, "c": 7.79, "alpha": 63.9, "beta": 64.99, "gamma": 66.63}, "sites": [["C", "2i", 0.1077, 0.239, 0.0578], ["H", "2i", 0.0181, 0.3016, 0.8225], ["H", "2i", 0.0838, 0.2441, 0.393], ["H", "2i", 0.293, 0.0212, 0.3733], ["H", "2i", 0.2731, 0.3345, 0.7649], ["H", "2i", 0.3368, 0.2663, 0.3172], ["H", "2i", 0.3665, 0.3459, 0.0065], ["O", "2i", 0.1556, 0.6086, 0.4235], ["O", "2i", 0.224, 0.8094, 0.983], ["O", "2i", 0.318, 0.9854, 0.6654], ["O", "2i", 0.4238, 0.7363, 0.3509], ["O", "2i", 0.47, 0.4834, 0.2377], ["N", "2i", 0.0423, 0.8514, 0.783], ["N", "2i", 0.1254, 0.3193, 0.8642], ["N", "2i", 0.1978, 0.8813, 0.8153], ["N", "2i", 0.2413, 0.1903, 0.3113], ["N", "2i", 0.2637, 0.2491, 0.1072], ["N", "2i", 0.3475, 0.6112, 0.3385]], "relaxed_in": "r²SCAN+rVV10", "starting_structure": "a measured one from the Crystallography Open Database"}, "ground_state": {"method": "r²SCAN+rVV10", "program": "dft", "energy_above_hull_meV_per_atom": 491, "magnetic_order": "none"}, "notes_on_the_results": {"notes": ["Without the coupling, neither edge is a threefold level that lies clear of the other bands, so no split-off energy is given.", "The remaining notes are on the crystal's structure and ground state.", "Its volume ends 7% smaller than in the measured structure from which it began. The calculation leaves out thermal and zero-point expansion.", "Learned potentials relaxed some other structures of this formula and put them higher, and DFT didn't calculate them, so one may still be lower."]}, "run_times": {"this_property": ["r²SCAN single point, 2 runs (36 atoms): 5 s (36 k-points) and 18 s (150 k-points) on 16 vCPUs (AMD EPYC).", "r²SCAN single point with band energies, 3 runs (36 atoms, 36 k-points): from 8 s (bands at 30 k-points) to 12 s (bands at 126 k-points) on 16 vCPUs (AMD EPYC), summing to 30 s.", "r²SCAN+SOC single point with band energies (36 atoms, 36 k-points, with a search for the band edges over many further k-points): 15 s on 16 vCPUs (AMD EPYC).", "Together these used 18 vCPU-minutes."]}}